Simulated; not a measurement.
{"formula": "CaMnCl6", "space_group": "C2", "property": "one free layer's structure and bands, and the energy to peel it off the crystal", "method": {"name": "r²SCAN+U+rVV10 (U = 1.7 eV on Mn), with HSE06 for the gap that is marked so", "program": "dft", "known_error": "Layers with moments or a Hubbard U are all but untested against measurement, and in our tests of r²SCAN+rVV10 on others its exfoliation energies lay within the wide scatter of measurements for three crystals and 35% under the one measurement for a fourth, the gaps of 11 monolayers were on average a fifth narrower than tunnelling spectra give on a substrate (which itself narrows them), and the ionisation energies of three dichalcogenides were within 0.15 eV of the usual values on a substrate, so that with the narrow gaps their affinities came out 0.4 to 0.6 eV too large, while wide-gap BN's ionisation energy was 1.5 eV too small. Those tests were all without HSE06."}, "notes": ["The layer's gap and levels depend on the Hubbard U, and on the program: in our tests on three such layers, two programs' gaps differed by 0.03 to 0.5 eV.", "The layer's values leave out spin–orbit coupling.", "The free layer keeps the order of spins that it has within the crystal, and no other was tried.", "The shortest contact between the crystal's layers is Cl–Cl.", "The layer was relaxed with about 14 Å of vacuum between its images, keeping its symmetry, and wasn't tested for distortions or unstable vibrations. Its cell is converged to about 0.3% by its stress, with any steps made between relaxations in fixed cells.", "The space group and the ground state are the bulk crystal's, as are the sizes of the errors in the later notes, though their warnings about the method hold for the layer too.", "The remaining notes are on the crystal's structure and ground state.", "In our tests on five chlorides and bromides, the gap in r²SCAN with a U was up to 1.5 eV too narrow.", "r²SCAN+U+rVV10 can choose the wrong magnetic order, or give one to a crystal that really has none."], "caution": "Some of these results are doubtful; see the notes after them.", "values": {"exfoliation_energy_meV_per_Å2": 10.7, "exfoliation_energy_meV_per_atom": 49, "layer_band_gap_eV": 1.63, "layer_gap_is_direct": true, "layer_valence_top_at": "M", "layer_conduction_bottom_at": "M", "layer_band_gap_hse06_eV": 2.59, "layer_ionisation_energy_eV": 8.19, "layer_electron_affinity_eV": 6.56, "layer_magnetic_order": "ferromagnetic", "layer_net_moment_μB_per_formula_unit": 3.0, "layer_thickness_between_outermost_nuclei_Å": 2.7, "layer_strain_when_freed_percent": {"least": 0.0, "greatest": 0.5}, "layer_spacing_in_the_crystal_Å": 5.67, "shortest_contact_between_layers_Å": 3.47}, "structure": {"free_layer": {"layer_group_in_its_standard_setting": "p312", "cell": {"a": 6.505, "b": 6.505, "gamma": 120.0}, "columns": ["element", "x", "y", "height_Å", "moment_within_its_sphere_μB"], "atoms": [["Ca", 0.0, 0.0, 0.0, 0.01], ["Mn", 0.3333, 0.6667, 0.0, 3.16], ["Cl", 0.0462, 0.3829, -1.351, -0.05], ["Cl", 0.3367, 0.9538, -1.351, -0.05], ["Cl", 0.6171, 0.6633, -1.351, -0.05], ["Cl", 0.0462, 0.6633, 1.351, -0.05], ["Cl", 0.3367, 0.3829, 1.351, -0.05], ["Cl", 0.6171, 0.9538, 1.351, -0.05]], "relaxed_in": "r²SCAN+U+rVV10 (U = 1.7 eV on Mn)"}, "bulk_crystal": {"cell": {"a": 6.483, "b": 11.248, "c": 6.075, "beta": 111.13}, "sites": [["Ca", "2a", 0, 0, 0], ["Mn", "2a", 0, 0.3314, 0], ["Cl", "4c", 0.2242, 0.1899, 0.2448], ["Cl", "4c", 0.2183, 0.4767, 0.2406], ["Cl", "4c", 0.2138, 0.3274, 0.7722]], "relaxed_in": "r²SCAN+U+rVV10 (U = 1.7 eV on Mn)", "starting_structure": "a guess, made by putting other elements into another crystal's structure, and relaxing or resizing it with learned potentials"}}, "ground_state": {"method": "r²SCAN+U+rVV10", "program": "dft", "energy_above_hull_meV_per_atom": 42, "magnetic_order": "ferromagnetic", "kind_of_order_is_decided_in_this_method": false}, "notes_on_the_results": {"notes": ["Where the edges lie is less sure than the gap, since other valleys may come close.", "In HSE06, by the DFT code, at the same positions and without spin–orbit coupling, the layer's gap is 2.59 eV. The crystal's gap in HSE06 is 1.94 eV.", "The remaining notes are on the crystal's structure and ground state.", "The magnetic order is undecided, since the lowest states are too close to rank with confidence.", "The gap depends on the order: in r²SCAN+U+rVV10 and on the same k-points, another state, with opposed spins and no net moment, has a gap that is 0.20 eV wider."]}, "run_times": {"this_property": ["r²SCAN+U+rVV10 single point, 7 runs (8 atoms, spin-polarised): from 14 s (80 k-points) to 33 s (16 k-points, cell with vacuum) on 4 vCPUs, summing to 2.3 min.", "r²SCAN+U+rVV10 single point, 4 runs (8 atoms, 80 k-points, spin-polarised): 6 to 20 s each on 16 vCPUs, summing to 47 s.", "r²SCAN+U+rVV10 relaxation in a fixed cell, 5 runs (8 atoms, 16 k-points, spin-polarised, cell with vacuum): from 8 s to 11 s (both of those: 3 steps) on 16 vCPUs (AMD EPYC), summing to 48 s.", "r²SCAN+U+rVV10 single point with band energies, 2 runs (8 atoms, 16 k-points, spin-polarised, cell with vacuum): 10 s (bands at 18 k-points) and 13 s (bands at 21 k-points) on 16 vCPUs (AMD EPYC).", "HSE06 single point with band energies, 2 runs (8 atoms, spin-polarised): 24 s (36 k-points, bands at 5 k-points) and 37 s (12 k-points, bands at 2 k-points, cell with vacuum) on 16 vCPUs (AMD EPYC).", "Together these used 57 vCPU-minutes."]}}